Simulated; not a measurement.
{"formula": "CrF2", "space_group": "P2_1/c", "property": "relaxed structure and ground state", "method": {"name": "r²SCAN", "program": "VASP 6.6.1", "in_general": "The crystal is relaxed with density functional theory in VASP, a plane-wave PAW code, using r²SCAN, a meta-GGA functional, with spin. DFT starts from a learned potential's guess (PET-MAD or PET-OMat) where that lies near the starting structure, and from the starting structure too where the guess goes far. A few collinear magnetic orders are tried wherever a moment survives, and the relaxation keeps the starting symmetry unless such an order lowers it. All this is at 0 K, for perfectly ordered crystals, without zero-point energy, spin–orbit coupling, a Hubbard U or long-range dispersion forces. VASP gives the energies, forces and stresses, and our own optimiser moves the atoms and the cell, with the stress corrected for the finite cutoff."}, "caution": "Some of these results are doubtful; see the notes after them.", "values": {"volume_Å3_per_atom": 13.02, "density_g_per_cm3": 3.82, "formation_energy_eV_per_atom": -2.72, "cohesive_energy_eV_per_atom": 4.43, "band_gap_eV": 1.46, "least_direct_gap_eV": 1.56, "magnetic_order": "ferromagnetic", "net_spin_moment_μB_per_formula_unit": 4.0, "largest_atomic_spin_moment_μB": 3.1}, "structure": {"cell": {"a": 3.578, "b": 4.662, "c": 5.51, "beta": 121.78}, "sites": [["Cr", "2a", 0, 0, 0], ["F", "4e", 0.2469, 0.1987, 0.7961]], "relaxed_in": "r²SCAN", "starting_structure": "a measured one from the Crystallography Open Database", "before_relaxation": {"space_group": "P2_1/c", "cell": {"a": 3.505, "b": 4.718, "c": 5.561, "beta": 122.27}, "sites": [["Cr", "2a", 0, 0, 0], ["F", "4e", 0.253, 0.203, 0.797]]}}, "measured": ["Measured at an unlisted temperature: a = 3.505 Å, b = 4.718 Å, c = 5.561 Å and β = 122.27° (Wyckoff, Crystal Structures, volume 1, 1963; COD 9009095). The relaxed volume is 0.5% larger. In the measured cell, the relaxed fractional coordinates put every atom within 0.03 Å of its measured place."], "notes_on_the_results": {"notes": ["Relaxed CrF₂: space group P2_1/c, 6 atoms in the primitive cell, 13.02 Å³ per atom, 3.82 g/cm³", "Neighbours: Cr has 6 F (2 at 1.97, 2 at 1.99 and 2 at 2.49 Å) [CrF₆ octahedron, uneven bonds, angles 74 to 106°]. F has 3 Cr (1 at 1.97, 1 at 1.99 and 1 at 2.49 Å, the nearest two 131° apart). The shortest Cr–Cr distance is 3.58 Å.", "The strongest bonds, judged by their lengths, form a three-dimensional network, which would be layers without the Cr–F bonds of 2.49 Å or more.", "Formation energy: −2.720 eV per atom, from antiferromagnetic bcc Cr (space group Im-3m) and F₂ molecules.", "Cohesive energy: 4.43 eV per atom, from free atoms. The elements' own are Cr 3.47, F 0.84.", "Magnetism: undecided, since the lowest states are too close to rank with confidence. One has opposed spins and no net moment, and the results here are for another, which is ferromagnetic, with a net moment of 4.00 μB per formula unit (μ₀M = 1.193 T). The moments within atomic spheres, whose radii are about 0.4 of each atom's shortest bond and so grow with it, are Cr 3.10, F 0.03 μB.", "This is the lowest state found from ten collinear starts. On the structure relaxed from parallel spins, rougher runs with fewer k-points give the states these energies in meV per Cr, by the share of Cr–Cr pairs that are opposed: none at 3.58 Å, half at 3.61 Å and none at 4.74 Å, −1.9; none at 3.58 Å, half at 3.61 Å and all at 4.74 Å, −0.1; parallel, 0; none at 3.58 Å, all at 3.61 Å and none at 4.74 Å, +3.1; all at 3.58 Å, all at 3.61 Å and all at 4.74 Å, +5.2. With each relaxed and with the full k-points, the best other state lies 1.0 meV per Cr higher. The gap depends on the order: in r²SCAN and on the same k-points, the other state, with opposed spins and no net moment, has a gap that is 0.37 eV wider. The list leaves out further states, from +5.5 up.", "Band gap (r²SCAN): 1.46 eV, indirect, from the zone-boundary point k = (0, 0.5, 0.5) to a point near k = (0.24, 0, −0.08). Both edges belong to the majority spin. The least direct gap within one spin is 1.56 eV, at a point near k = (0.12, 0, −0.03). Here k is in the reciprocal axes of the conventional cell."]}, "run_times": {"this_calculation": ["VASP, r²SCAN single point, 17 runs (spin-polarised, light settings): from 57 s (6 atoms, 60 k-points) to 4.5 min (12 atoms, 32 k-points) on 4 vCPUs, summing to 36 min.", "VASP, r²SCAN single point, 2 runs (12 atoms, spin-polarised): 12 min (140 k-points) and 21 min (135 k-points) on 16 vCPUs.", "The learned potential PET-OMat, finite-difference Hessian to precondition DFT's relaxation, 7 runs: from 9 s (6 atoms) to 12 s (12 atoms) on 4 vCPUs (AMD EPYC), summing to 71 s.", "VASP, r²SCAN relaxation, 5 runs (spin-polarised): from 3.5 min (6 atoms, 270 k-points, 3 steps) to 28 min (12 atoms, 140 k-points, 3 steps) on 16 vCPUs, summing to 55 min.", "VASP, r²SCAN relaxation, 2 runs (12 atoms, spin-polarised, 3 steps): 13 min (144 k-points) and 35 min (135 k-points) on 32 vCPUs (AMD EPYC).", "VASP, r²SCAN single point with band energies (6 atoms, 288 k-points, bands at 276 k-points, spin-polarised): 2.2 min on 16 vCPUs (AMD EPYC).", "Together these used 52 vCPU-hours."]}}